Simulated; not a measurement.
{"formula": "Ti2Pd3Au2", "space_group": "C2/m", "property": "plasma frequency and Fermi velocity", "method": {"name": "r²SCAN", "program": "The DFT code and BoltzTraP2 26.3.1", "known_error": "In our tests on 28 metals, its plasma frequencies missed the measured ones by 13% in the median and were mostly too high, most of all in the magnets Fe and FeSn, at 1.7 and 2.6 times the measured."}, "notes": ["BoltzTraP2 interpolated the bands from 1403 irreducible k-points. The sums over the Fermi surface are at 300 K, without spin–orbit coupling. The plasma frequency is Drude's, unscreened. All electrons are taken to have one mean free path λ, which isn't calculated. Correlations that make electrons heavier are left out."], "structure": {"cell": {"a": 8.827, "b": 3.969, "c": 6.464, "beta": 101.87}, "sites": [["Ti", "4i", 0.2993, 0, 0.8267], ["Pd", "2a", 0, 0, 0], ["Pd", "4i", 0.1401, 0, 0.4256], ["Au", "4i", 0.4113, 0, 0.2604]], "relaxed_in": "r²SCAN", "starting_structure": "a calculated one from the Alexandria database"}, "values": {"plasma_frequency_eV": 3.27, "rms_fermi_velocity_1e5_m_per_s": 3.2, "resistivity_times_mean_free_path_1e-16_ohm_m2": 16.1, "lowest_plasma_frequency_eV": 2.88, "highest_plasma_frequency_eV": 3.52, "resistivity_times_mean_free_path_along_best_axis_1e-16_ohm_m2": 14.2, "resistivity_times_mean_free_path_along_worst_axis_1e-16_ohm_m2": 21.8}, "ground_state": {"method": "r²SCAN", "program": "dft", "energy_above_hull_meV_per_atom": 84, "magnetic_order": "none"}, "notes_on_the_results": {"notes": ["The plasma frequency is 3.52 eV at 20° from the normal to the ab plane, 3.39 along b and 2.88 at 20° from a, with a root mean square of 3.27. On their own k-mesh, these sums have 0.63 states per eV and atom at the Fermi level.", "The resistivity times λ is 14.2 × 10⁻¹⁶ Ω m² along b, 14.4 at 19° from the normal to the ab plane and 21.8 at 19° from a, with a harmonic mean of 16.1."]}, "run_times": {"this_property": ["r²SCAN single point with band energies, 5 runs (7 atoms, 450 k-points): from 9 s (bands at 199 k-points) to 18 s (bands at 1,403 k-points) on 16 vCPUs (AMD EPYC), summing to 65 s.", "BoltzTraP2, band interpolation and Boltzmann transport, 3 runs (7 atoms, 5 bands): from 3 s (199 irreducible k-points) to 10 s (1,403 irreducible k-points) on 4 vCPUs (AMD EPYC), summing to 17 s.", "Together these used 18 vCPU-minutes."]}}